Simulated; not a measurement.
{"formula": "Ta4NbSn", "space_group": "C2/m", "property": "orbital make-up of the electronic states", "method": {"name": "r²SCAN, with Löwdin's projections of the states", "program": "our DFT code", "known_error": "In our tests on 61 crystals, our DFT code and VASP agreed within 0.05 eV on a centre and 1 point on a share nine times in ten, but another choice of orbitals often changes a share by 10 to 60% of itself, and typically moves a centre by 0.1 eV, or by 0.3 for an early metal's d and 0.7 for a metal's p."}, "notes": ["Our DFT code projects the states on free atoms' orbitals, made orthogonal by Löwdin's method, and our own script averages over energy, so counts and shares are approximate.", "A shell's centre is the mean energy of the middle 80% of its filled states, over all its element's atoms, and its marks are the means around their 10% and 90% points. Its count includes its share of the bonds, so a formally empty shell has one too.", "Energies are from the Fermi level, and states are counted down to −17 eV. A shell may have gaps between its marks, so its centre is a mean and needn't be a level. Weight in a distant band can pull a mark far out, and the centre too.", "Densities of states are of both spins, and are converged to about 5%, except beside narrow peaks and in dips. Those at the Fermi level are averaged over about 0.1 eV, so beside a steep edge they take in its tail.", "The rest of the states lies in shells that aren't named, such as most elements' outer s, or in no orbital, as between the atoms. Most metals' empty p shells aren't projected on, so their neighbours' counts and shares take in part of that weight.", "These states are calculated without spin–orbit coupling, which would split Sn 5p and Ta 5d."], "values": {"filled_shells": {"Ta 5d": {"electrons_per_atom": 4.0, "centre_eV": -2.17, "lower_mark_eV": -4.4, "upper_mark_eV": -0.5}, "Nb 4d": {"electrons_per_atom": 4.4, "centre_eV": -2.03, "lower_mark_eV": -4.1, "upper_mark_eV": -0.6}, "Sn 5s": {"electrons_per_atom": 1.2, "centre_eV": -8.72, "lower_mark_eV": -10.0, "upper_mark_eV": -4.5}, "Sn 5p": {"electrons_per_atom": 3.0, "centre_eV": -3.71, "lower_mark_eV": -6.1, "upper_mark_eV": -1.2}}, "states_at_the_fermi_level_per_eV_per_atom": 0.75, "mean_states_per_eV_per_atom_in_ranges_from_the_fermi_level": {"−1.5 to 0 eV": 0.89, "−0.3 to 0 eV": 0.72, "0 to 0.3 eV": 0.91, "0 to 1.5 eV": 0.71}, "shares_at_the_fermi_level_percent": {"Ta 5d": 76, "Nb 4d": 12, "Sn 5p": 2, "Sn 5s": 1, "the rest": 9}, "states_at_the_fermi_level_per_eV_per_atom_of_its_element": {"Ta 5d": 0.86, "Nb 4d": 0.52, "Sn 5s": 0.031, "Sn 5p": 0.11}}, "structure": {"cell": {"a": 10.482, "b": 3.552, "c": 6.285, "beta": 107.14}, "sites": [["Ta", "4i", 0.3282, 0, 0.6792], ["Ta", "4i", 0.3349, 0, 0.159], ["Nb", "2a", 0, 0, 0], ["Sn", "2c", 0, 0, 0.5]], "relaxed_in": "r²SCAN", "starting_structure": "a calculated one from the Alexandria database"}, "ground_state": {"method": "r²SCAN", "program": "our DFT code", "energy_above_hull_meV_per_atom": 93, "magnetic_order": "none"}, "notes_on_the_results": {"notes": ["Within 1.5 eV of the Fermi level the density of states, per eV and atom and averaged over about 0.1 eV, is highest (1.46) at the lower end of that range. Within 1.5 eV of the Fermi level it is lowest (0.47) at +1.20 eV."]}, "run_times": {"this_property": ["Our DFT code, r²SCAN single point with density of states (6 atoms, 726 k-points, 4,400-point k-mesh for the density of states): 37 s on 16 vCPUs (AMD EPYC)."]}}